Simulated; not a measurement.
{"property": "adsorption energy", "adsorbate": "HCOOH", "adsorbate_name": "formic acid", "adsorbate_formula": "CH2O2", "surface": "dried amorphous SiO₂, with strained, exposed Si and 1.4 free OH per nm²", "series": ["Adsorption of the carboxylic acids, RCOOH, on dried amorphous SiO₂, with strained, exposed Si and 1.4 free OH per nm², changing the group R", "Adsorption of HCOOH on amorphous SiO₂, changing how the surface is ended"], "definition": "The energy of the slab with one adsorbate, less those of the relaxed clean slab and the free adsorbate, so that a negative one means binding. It has no zero-point, thermal or spin–orbit term.", "method": "Plane-wave PAW DFT, with a dipole correction and Gaussian smearing of 0.01 eV, extrapolated to none. r²SCAN+rVV10 relaxed the slabs at a cutoff of 570 eV with the Γ point. rev-vdW-DF2, RPBE-D3, HSE06-D3 and ωB97M-V are self-consistent single points on those structures, at 510 eV (570 for ωB97M-V). D3 is the dftd3 library's, with zero damping for RPBE and Becke–Johnson damping for HSE06. The free adsorbate is in a box, at Γ. The DFT code's cutoffs are the middle of a smooth edge, and its single points have its search for lower electronic states. The slab's runs have no spin, and that with the adsorbate was tested for a magnetic state.", "slab": "The slab was cut from a glass that the learned potential PET-MAD-S 1.6 quenched from the melt, and that r²SCAN+rVV10 relaxed to zero stress. Its lower part is held, and the cut bonds there are capped with H or OH. That potential chose which silanols to condense, and annealed the top, and r²SCAN+rVV10 then chose among several forms. Its cell has 58 O, 29 Si and 8 H, and one adsorbate on one side, which is 0.69 per nm².", "search": "The learned potential PET-MAD with D3 proposed poses from 80 starts and 48 further moves, and a second search proposed other sites for a product. DFT took a few steps in 13 trials, and went on to relax 5. The search was for the whole molecule, and didn't look for its reactions, whose products may lie much lower. Starts were put in contact, so a barrier may lie between the gas and a structure here.", "known_errors": "Against 14 measured energies of small molecules on hydroxylated silica, r²SCAN+rVV10 failed our check. It missed them by 0.51 eV on average (95% of their mean), mostly binding too strongly, and changes between like cases by 0.30 eV (326%). The other methods' errors in the energies were 83% in rev-vdW-DF2, 78% in RPBE-D3, 101% in HSE06-D3 and 93% in ωB97M-V. All but one of those cases set a powder against the best site of a small patch of glass, which has deep hollows and strained Si. They leave out additions across a Si–O bond, by a rule made after the first results. On quartz, the one crystal, r²SCAN+rVV10's error was 5%. In 76 adsorptions of molecules on silicon and, less often, its oxide and nitride, mostly weak ones, the mean differences from our values corrected to CCSD(T) were 8% (0.05 eV) for r²SCAN+rVV10, 10% for rev-vdW-DF2, 12% for ωB97M-V, 15% for RPBE-D3 and 17% for HSE06-D3. In 70 random cases, two searches that were at least as thorough as this one differed by over 0.05 eV in five (by up to 1.2 eV, or about 50%), and in a sixth only one of them found a minimum with the molecule whole. So a lower structure is missed in a few per cent or more. In 25 cases, 1.3 to 2 times the area moved the energy by 0.02 eV on average (1%), and 0.19 at most. In 27 cases on nine crystalline faces, a slab half as thick again moved it by 0.01 eV on average (1%) and 0.08 at most, but on rutile TiO₂(110) the thickness moved it by up to 0.3 eV (12%). ", "notes": ["This is one patch of 1.5 nm² of one glass, whose sites differ from each other and from other patches'. It has strained small rings, and hollows about 5 Å deep. Its two silanols are a vicinal pair, with no hydrogen bond. One top Si is strongly flattened, and may be unusually reactive.", "The energies here count from a higher, metastable form."], "lower_product_from_another_start": {"about": "So in r²SCAN+rVV10 the whole adsorbate is at best metastable. The barrier to this wasn't calculated and may be high, and other products may lie lower.", "binding": "It is split into CHO2 (bonded to the surface's Si) and H (bonded to the surface's O). Within the adsorbate 1 O–H bond opened. Within the slab 1 Si–O bond opened."}, "in_r²SCAN+rVV10": {"geometry": {"about": "A bond here is a distance within 0.4 Å of the sum of two covalent radii, or 0.3 Å with H.", "binding": "1 of its O is bonded to 1 Si of the surface.", "bonds_to_the_surface": {"adsorbate O (which had bonds to 1 C) to surface Si (which had bonds to 4 O)": {"ang": [1.86], "bond_index_ICOBI": [0.41]}}, "height_of_its_lowest_O_over_the_outermost_O_ang": 0.37, "its_most_changed_bonds_free_and_adsorbed_ang": {"C–O": [[1.343, 1.298], [1.197, 1.236]], "C–H": [[1.098, 1.09]], "O–H": [[0.97, 0.972]]}, "largest_move_in_the_slab_but_for_H_ang": {"O": 0.39}, "shortest_distance_to_its_periodic_images_ang": 10.1}, "parts_of_the_energy_eV": {"straining_the_slab": 0.8, "straining_the_adsorbate": 0.12, "joining_the_two_in_those_shapes": -1.93}, "rVV10's_term_within_the_whole_eV": -0.16, "bader_charges_e": {"net_on_the_adsorbate's_atoms": 0.04, "at_its_closest_bonds_before_and_after": {"adsorbate O (which had bonds to 1 C)": [-1.21, -1.32], "surface Si (which had bonds to 4 O)": [3.31, 3.33]}}, "dipole_of_the_free_adsorbate_debye": 1.55, "shift_of_the_vacuum_level_on_adsorption_eV": -1.11, "vibrations": {"about": "Harmonic and unscaled. The slab is fixed but for atoms bonded to the adsorbate (unless 6.5 or more times as heavy as their partner), so some modes are partly the slab's. The zero-point change is with all of it fixed. The adsorbed list has only modes with over 12% of their kinetic energy on the adsorbate. Modes against the surface are rough, and those under 100 cm⁻¹ aren't listed.", "free_per_cm": [3706, 3030, 1809, 1400, 1300, 1117, 1044, 693, 631], "adsorbed_per_cm": [3680, 3154, 1679, 1401, 1386, 1211, 1063, 738, 730, 315, 249, 197, 120], "change_of_zero_point_energy_on_adsorption_eV": 0.08}, "other_relaxed_structures": [{"binding": "No atom of it is within bonding distance of the surface. It donates 1 hydrogen bond and accepts 1 hydrogen bond.", "energy_from_the_same_zero_eV": -0.73}], "structure": {"about": "In Å, from the slab's nearest atom, with z along the outward normal.", "cell_ang": [[12.048, 0.0, 0.0], [-0.184, 12.041, 0.0], [0.0, 0.0, 27.0]], "adsorbate": ["O 0.99 -1.62 3.43", "C 0.55 -1.38 2.24", "O 0.65 -0.26 1.73", "H 1.40 -0.82 3.80", "H 0.08 -2.22 1.74"], "nearest_atoms_of_the_slab": ["Si 0.00 0.00 0.00", "O -0.70 1.45 0.58", "O 0.96 -1.38 -0.44", "O -1.51 -0.86 0.16", "O 1.04 0.97 -0.91", "Si 2.14 -1.85 -1.46", "O 2.89 -4.76 1.00", "O -1.80 -5.67 1.21", "Si -2.04 2.25 0.24", "Si -3.11 -0.47 -0.04"]}}, "orbital_levels_from_the_vacuum_eV": {"about": "A thin slab's edges differ from a thick crystal's, and may be those of either face. An empty level within 1.2 eV of the vacuum is left out.", "r²SCAN+rVV10": {"clean_slab_over_the_whole_zone": {"highest_filled": -8.0, "lowest_empty": -2.19}, "free_adsorbate": {"highest_filled": -7.23}, "with_the_adsorbate_on_the_mesh": {"highest_filled": -6.56, "lowest_empty": -2.88, "shares_of_those_on_the_adsorbate": [0.0, 0.97]}}, "HSE06": {"clean_slab_over_the_whole_zone": {"highest_filled": -8.93, "lowest_empty": -2.01}, "free_adsorbate": {"highest_filled": -8.21}, "with_the_adsorbate_on_the_mesh": {"highest_filled": -7.46, "lowest_empty": -2.38, "shares_of_those_on_the_adsorbate": [0.0, 0.96]}}}, "runs_below": "They are those on the slab with its adsorbate, and any that ran out of memory. The references' had like inputs, and are left out with their warnings. The first steps were stopped after six on purpose, which the DFT code can call a failure.", "run_times": ["search for poses with the learned potential PET-MAD-S 1.6.0 and D3 (100 atoms): 1,063 s on 16 vCPUs (Intel Xeon).", "r²SCAN+rVV10 first steps from several poses in the DFT code, 4 runs (100 atoms): 237 to 488 s each on 8 vCPUs (Intel Xeon).", "r²SCAN+rVV10 relaxation, 5 runs (100 atoms): 20 to 575 s each on 8 vCPUs (AMD EPYC, Intel Xeon).", "relaxations with a learned potential, and not DFT (100 atoms): 35 s on one shared H100.", "r²SCAN+rVV10 forces at displaced structures, for vibrations, in the DFT code (100 atoms): 1,608 s on 8 vCPUs (Intel Xeon).", "r²SCAN+rVV10 single point, 3 runs (100 atoms): 154 to 332 s each on 8 vCPUs (Intel Xeon).", "rev-vdW-DF2 and RPBE single points, 2 runs (100 atoms): 72 to 95 s each on 8 vCPUs (Intel Xeon).", "HSE06 single point, 2 runs (100 atoms): 183 to 314 s each on 8 vCPUs (AMD EPYC, Intel Xeon).", "ωB97M-V single point, 2 runs (100 atoms): 922 to 2,130 s each on 8 vCPUs (Intel Xeon)."]}